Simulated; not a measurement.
{"formula": "Cu3Mn3O8", "space_group": "R-3m", "property": "magnetic ground state among collinear orders", "method": {"name": "r²SCAN+U (U = 1.7 eV on Mn)", "program": "dft", "known_error": "On oxides and halides with a U in our tests, it told rightly whether a magnet has a net moment or is an antiferromagnet in 158 of 184, missed measured ordered moments by 0.3 μB on average, and gave an order to 10 of 11 that really have none. Its competing phases and elements may have used any of our builds. Put on one zero, their energies agreed within 0.13 meV per atom in nine of ten, but about one magnetic run in fifty ended in another state."}, "notes": ["The moments are spins alone, and a site's is that within a sphere whose radius is about 0.4 of its atom's shortest bond.", "A label such as Cu1 counts that element's sites, in the structure's order.", "The polarisation is averaged over about 0.1 eV.", "r²SCAN binds monovalent Cu in oxides too weakly against divalent Cu and the metal, by about 0.1 eV for each Cu atom in our test against measurement. So it makes Cu₂O unstable against CuO and Cu, though the real one is stable."], "caution": "Some of these results are doubtful; see the notes after them.", "structure": {"cell": {"a": 5.887, "c": 14.358}, "sites": [["Cu", "3a", 0, 0, 0], ["Cu", "6c", 0, 0, 0.378], ["Mn", "9d", 0.5, 0, 0.5], ["O", "6c", 0, 0, 0.2408], ["O", "18h", 0.1515, 0.8485, 0.0925]], "relaxed_in": "r²SCAN+U (U = 1.7 eV on Mn)", "starting_structure": "a calculated one from the Materials Project"}, "values": {"magnetic_order": "ferrimagnetic", "kind_of_order_is_decided_in_this_method": true, "net_moment_μB_per_formula_unit": 8.0, "magnetisation_T": 0.65, "site_moments_μB": {"Cu1": -0.76, "Cu2": -0.42, "Mn": 3.14, "O1": -0.1, "O2": -0.17}, "spin_polarisation_at_fermi_level_percent": 100, "whole_band_gap_of_the_insulating_spin_eV": 2.25, "list_of_orders": [{"order": "the ground state's order (spins opposed in all of the Cu1–Mn pairs at 2.94 Å)", "energy_meV_per_magnetic_atom": -55}, {"order": "parallel spins on Cu1 and Mn with Cu2 opposed (0.3 to 0.7 μB on Cu)", "energy_meV_per_magnetic_atom": 0}, {"order": "spins opposed in 2/3 of the Cu1–Mn pairs at 2.94 Å (0.3 to 0.7 μB on Cu)", "energy_meV_per_magnetic_atom": 7.0}, {"order": "spins opposed in half of the Cu1–Mn pairs at 2.94 Å (0.2 to 0.7 μB on only 2/3 of the Cu)", "energy_meV_per_magnetic_atom": 9.9}]}, "ground_state": {"method": "r²SCAN+U", "program": "dft", "energy_above_hull_meV_per_atom": 26}, "notes_on_the_results": {"notes": ["By their coarse meshes of k-points, the list's energies can be several meV off.", "Spins are opposed in all of the Cu1–Mn pairs at 2.94 Å and in none of the Mn–Mn pairs at 2.94 Å.", "This is the lowest state found from 14 collinear starts. The list's distances and energies, per magnetic atom, are from rougher runs with fewer k-points, on the structure relaxed from parallel spins. With the two compared states relaxed and with the full k-points, this state lies 58 meV per magnetic atom below the state whose large Cu and Mn spins are parallel. The list leaves out further states, from +26 up. The atoms that count as magnetic here are 1/3 of the Cu and all of the Mn.", "The electrons with a U may settle in several states, and this is the lowest that a search found in this cell.", "It is a half-metal, with its gap in the minority spin.", "The crystal comes out as a metal with its U, which suits insulators: a U favours moments, and an order of charges or orbitals that would open a gap can be missed."]}}